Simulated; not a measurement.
{"formula": "Ba2PbUO6", "space_group": "Fm-3m", "property": "phonon spectrum", "method": {"name": "harmonic phonons by finite displacements in r²SCAN", "program": "Our DFT code for the forces and phonopy 4.13 for the interpolation, with our own scripts for the force constants and sums", "known_error": "In our tests of r²SCAN, 11 of 136 crystals with a measured structure had an imaginary mode, and in 7 crystals whose lowest mode was at 20i to 73i cm⁻¹, VASP's lay within 9 cm⁻¹ of it."}, "notes": ["The force constants are from frozen waves at 6 distinct wavevectors, on a superlattice that is at least 17 Å across.", "The LO–TO splitting is from Born charges and ε∞ found by perturbation theory in our DFT code with r²SCAN.", "The zone's boundary is listed only where a wave doubles the cell.", "The dispersion's lines are in the reciprocal axes of the conventional cell, and run from Γ up to the wave that doubles the primitive cell. A point with * is interpolated, which is least sure for the lowest branches, and can make a real mode imaginary. At ζ = 0 the longitudinal modes have their shift for that direction.", "A negative frequency is an imaginary one.", "The vibrations are calculated without spin–orbit coupling, which can shift them with such heavy atoms.", "The remaining notes are on the crystal's structure and ground state.", "Where empty 5f levels set the gap, that in r²SCAN can be far narrower than a hybrid functional's, and we haven't tested it against measurement.", "With spin–orbit coupling a gap in r²SCAN is usually too narrow, so it needn't be nearer the real one than the gap without."], "caution": "Some of these results are doubtful; see the notes after them.", "structure": {"cell": {"a": 8.961}, "sites": [["Ba", "8c", 0.25, 0.25, 0.25], ["Pb", "4a", 0, 0, 0], ["U", "4b", 0.5, 0.5, 0.5], ["O", "24e", 0.2686, 0, 0]], "relaxed_in": "r²SCAN", "starting_structure": "a calculated one from the Materials Project"}, "values": {"has_imaginary_modes": true, "most_imaginary_frequency_cm-1": -175, "most_imaginary_at": "Γ", "highest_frequency_cm-1": 727, "optical_frequencies_at_gamma_cm-1": [-175, -175, -175, -55, -55, -55, 8, 8, 8, 119, 119, 119, 127, 127, 127, 220, 220, 220, 270, 270, 270, 464, 464, 464, 466, 466, 727], "frequencies_at_zone_boundary_cm-1": {"X": [-165, -101, -101, -64, -64, 30, 48, 48, 49, 49, 54, 95, 99, 99, 99, 148, 150, 150, 232, 232, 239, 239, 281, 302, 465, 465, 466, 477, 605, 727], "L": [-152, -148, -148, -46, -46, 13, 13, 50, 51, 51, 51, 101, 106, 106, 114, 122, 168, 168, 237, 237, 247, 247, 280, 281, 323, 323, 550, 550, 669, 711]}, "dispersion_cm-1": {"(ζ, 0, 0)": {"ζ = 0": [-175, -175, -175, -55, -55, 0, 0, 0, 8, 8, 8, 65, 119, 119, 127, 127, 127, 151, 220, 220, 221, 270, 270, 270, 464, 464, 466, 466, 647, 727], "ζ = 1/2": [-170, -150, -150, -49, -49, -15, -15, 26, 40, 40, 72, 75, 116, 116, 121, 138, 140, 140, 223, 223, 258, 258, 260, 287, 436, 464, 464, 466, 650, 723], "ζ = 1": [-165, -101, -101, -64, -64, 30, 48, 48, 49, 49, 54, 95, 99, 99, 99, 148, 150, 150, 232, 232, 239, 239, 281, 302, 465, 465, 466, 477, 605, 727]}, "(ζ, ζ, 0)": {"ζ = 0": [-175, -175, -175, -55, -55, 0, 0, 0, 8, 8, 8, 65, 119, 119, 127, 127, 127, 151, 220, 220, 221, 270, 270, 270, 464, 464, 466, 466, 647, 727], "ζ = 1/2": [-149, -148, -147, -50, -32, -17, 28, 32, 50, 53, 56, 90, 100, 115, 122, 129, 149, 169, 225, 233, 249, 252, 277, 287, 323, 451, 468, 550, 657, 717], "ζ = 1": [-165, -101, -101, -64, -64, 30, 48, 48, 49, 49, 54, 95, 99, 99, 99, 148, 150, 150, 232, 232, 239, 239, 281, 302, 465, 465, 466, 477, 605, 727]}, "(ζ, ζ, ζ)": {"ζ = 0": [-175, -175, -175, -55, -55, 0, 0, 0, 8, 8, 8, 65, 119, 119, 127, 127, 127, 151, 220, 220, 221, 270, 270, 270, 464, 464, 466, 466, 647, 727], "ζ = 1/4*": [-165, -162, -162, -49, -49, -13, -13, 24, 37, 37, 64, 73, 113, 113, 116, 146, 148, 148, 225, 225, 248, 262, 262, 279, 386, 386, 521, 521, 653, 721], "ζ = 1/2": [-152, -148, -148, -46, -46, 13, 13, 50, 51, 51, 51, 101, 106, 106, 114, 122, 168, 168, 237, 237, 247, 247, 280, 281, 323, 323, 550, 550, 669, 711]}}, "density_of_states": {"bin_width_cm-1": 40, "percent_of_modes": [7, 12, 11, 8, 3, 7, 8, 5, 2, 2, 2, 2, 3, 3, 0, 1, 2, 1, 2], "percent_imaginary": 19.2}, "mean_frequency_cm-1": null, "zero_point_energy_meV_per_atom": null, "vibrational_entropy_J_per_K_mol_atoms": null, "isochoric_heat_capacity_J_per_K_mol_atoms": null}, "ground_state": {"method": "r²SCAN", "program": "our DFT code", "energy_above_hull_meV_per_atom": 115, "magnetic_order": "none"}, "notes_on_the_results": {"notes": ["There are imaginary modes at 6 of the 6 wavevectors that were calculated. The lowest calculated mode is 175i cm⁻¹ at Γ. It has 100% of its kinetic energy on O. O moves furthest. So the crystal would distort at 0 K, unless zero-point motion prevents it. Heat can make such a structure stable, which harmonic phonons can't show.", "The optical frequencies at Γ are without the shift of the longitudinal modes, which takes none above the highest.", "The sums over the modes don't count as values, since they need every mode to be real. With every imaginary mode, which is 19.2% of all, taken as a real one of the same size, the sums over the zone give a mean frequency of 210 cm⁻¹, a zero-point energy of 39.1 meV per atom, and at 298 K an entropy of 37.2 and a heat capacity of 22.1 J/(K·mol of atoms). The lowest gap in the spectrum runs from 173 to 220 cm⁻¹."]}, "run_times": {"this_property": ["Our DFT code, r²SCAN single point, 5 runs (10 atoms, 128 k-points): 8 to 27 s each on 4 vCPUs (AMD EPYC), summing to 1.9 min.", "Our DFT code, r²SCAN single point, 20 runs: from 15 s (20 atoms, 64 k-points) to 33 s (40 atoms, 32 k-points) on 16 vCPUs, summing to 7.8 min.", "Our DFT code, r²SCAN DFPT permittivity and Born charges with their ground state (10 atoms, 5×5×5 k-mesh, 6×6×6 k-mesh for the field's response in a reduced basis, 10×10×10 k-mesh for the sum of the electric susceptibility): 60 s on 16 vCPUs (AMD EPYC).", "phonopy, phonon spectrum and thermal properties from given force constants (10 atoms): 2 s on 4 vCPUs (AMD EPYC).", "phonopy, phonon density of states from given force constants (10 atoms): 2 s on 4 vCPUs (AMD EPYC).", "phonopy, phonon dispersion from given force constants (10 atoms): 2 s on 4 vCPUs (AMD EPYC).", "Together these used 2.5 vCPU-hours."]}}